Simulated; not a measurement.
{"formula": "Ba2PmSbO6", "space_group": "Fm-3m", "property": "electric field gradients and quadrupole couplings", "method": {"name": "r²SCAN", "program": "our DFT code", "known_error": "In our tests on 74 crystals, 83 quadrupole couplings of various elements lay typically 10% from the measured ones, and within 25% four times in five, though small ones can be far off."}, "notes": ["The gradients are for atoms at rest. Vzz is the tensor's principal value of largest size. A coupling is the size of eQVzz/h, for the isotope's tabulated quadrupole moment Q (Stone, IAEA, INDC(NDS)-0833, 2021).", "Spin–orbit coupling is left out, which can move the gradients at and beside Sb. In our tests it moved some heavy elements' by next to nothing, and Bi's in Bi₂Se₃ by over half.", "Any hyperfine field from the 4f moments of Pm is left out.", "The remaining notes are on the crystal's structure and ground state.", "Pm is calculated as trivalent, with its 4f electrons held in the core, so their moment and levels are left out. Its PAW file is pslibrary's, regenerated with an added f projector that was set by agreement with VASP.", "The gap in r²SCAN is usually too narrow, but the 4f levels that are left out, above all Pr's and Tb's, can really lie inside a wide gap, and make the real one narrower still.", "The ground state's values with spin–orbit coupling are our DFT code's without it, plus the changes that VASP finds in r²SCAN, since our DFT code can't add it with our PAW files that hold 4f electrons in the core."], "structure": {"cell": {"a": 8.567}, "sites": [["Ba", "8c", 0.25, 0.25, 0.25], ["Pm", "4a", 0, 0, 0], ["Sb", "4b", 0.5, 0.5, 0.5], ["O", "24e", 0.2678, 0, 0]], "relaxed_in": "r²SCAN", "starting_structure": "a calculated one from the Alexandria database"}, "values": {"sites": {"Ba": {"Vzz_1e21_V_per_m2": 0.0}, "Pm": {"Vzz_1e21_V_per_m2": 0.0}, "Sb": {"Vzz_1e21_V_per_m2": 0.0}, "O": {"Vzz_1e21_V_per_m2": 5.86, "asymmetry": 0.0, "Vzz_axis": "along ⟨100⟩ (towards a neighbouring Sb)", "isotope": "17O", "quadrupole_coupling_size_MHz": 3.63, "highest_NQR_line_MHz": 1.09}}}, "ground_state": {"method": "r²SCAN", "program": "our DFT code", "energy_above_hull_meV_per_atom": 0, "magnetic_order_without_4f_moments": "none"}, "notes_on_the_results": {"notes": ["Among the atoms of O, Vzz lies along 3 different directions.", "By Löwdin's projections, O's p orbital along the axis of Vzz holds 1.56 electrons, and the two across it 1.74 each on average. These counts move charge from anions to cations, so they compare only between sites with like neighbours, and to about 0.03 electron. In our tests an imbalance of under 0.2 electron followed the gradient poorly."]}, "run_times": {"this_property": ["Our DFT code, r²SCAN single point with electric field gradients (10 atoms, 6×6×6 k-mesh): 9 s on 4 vCPUs (Intel Xeon).", "Our DFT code, r²SCAN single point (10 atoms, 6×6×6 k-mesh): 11 s on 4 vCPUs (Intel Xeon).", "Together these used 80 vCPU-seconds."]}}